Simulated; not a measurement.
{"formula": "GdFe2B2", "space_group": "I4/mmm", "property": "orbital make-up of the electronic states", "method": {"name": "r²SCAN, with Löwdin's projections of the states", "program": "our DFT code", "known_error": "In our tests on 61 crystals, our DFT code and VASP agreed within 0.05 eV on a centre and 1 point on a share nine times in ten, but another choice of orbitals often changes a share by 10 to 60% of itself, and typically moves a centre by 0.1 eV, or by 0.3 for an early metal's d and 0.7 for a metal's p."}, "notes": ["Our DFT code projects the states on free atoms' orbitals, made orthogonal by Löwdin's method, and our own script averages over energy, so counts and shares are approximate.", "A shell's centre is the mean energy of the middle 80% of its filled states, over all its element's atoms, and its marks are the means around their 10% and 90% points. Its count includes its share of the bonds, so a formally empty shell has one too.", "r²SCAN puts Gd's filled 4f states about 3 eV too high, and its empty ones too low.", "Energies are from the Fermi level, and states are counted down to −12 eV, or −17 for Gd 5d and B 2p. A shell may have gaps between its marks, so its centre is a mean and needn't be a level. Weight in a distant band can pull a mark far out, and the centre too.", "Densities of states are of both spins, and are converged to about 5%, except beside narrow peaks and in dips. Those at the Fermi level are averaged over about 0.1 eV, so beside a steep edge they take in its tail.", "The rest of the states lies in shells that aren't named, such as most elements' outer s, or in no orbital, as between the atoms. Most metals' empty p shells aren't projected on, so their neighbours' counts and shares take in part of that weight.", "The d shell of Gd is wide enough to take in part of the neighbours' states, so its weight in the filled states and at the Fermi level can be too high.", "These states are calculated without spin–orbit coupling, which would split Gd 4f.", "The remaining notes are on the crystal's structure and ground state.", "r²SCAN puts the magnetic metals Cr, Fe and Co too low in energy beside many of their compounds, so one that has been made can seem unstable, most of all where that element is among its competing phases.", "r²SCAN can give a metal moments that are too large, or that the real one lacks, and can choose the wrong order."], "caution": "The crystal's structure or ground state is in some doubt; see the notes after the results.", "structure": {"cell": {"a": 3.467, "c": 10.224}, "sites": [["Gd", "2a", 0, 0, 0], ["Fe", "4d", 0, 0.5, 0.25], ["B", "4e", 0, 0, 0.3593]], "relaxed_in": "r²SCAN", "starting_structure": "a calculated one from the Open Quantum Materials Database"}, "values": {"filled_shells": {"Gd 5d": {"electrons_per_atom": 2.2, "centre_eV": -3.14, "lower_mark_eV": -7.9, "upper_mark_eV": -0.5}, "Gd 4f": {"electrons_per_atom": 7.0, "centre_eV": -4.8, "lower_mark_eV": -4.9, "upper_mark_eV": -4.6}, "Fe 3d": {"electrons_per_atom": 6.7, "centre_eV": -2.82, "lower_mark_eV": -5.1, "upper_mark_eV": -1.0}, "B 2p": {"electrons_per_atom": 2.6, "centre_eV": -3.22, "lower_mark_eV": -5.5, "upper_mark_eV": -1.2}}, "states_at_the_fermi_level_per_eV_per_atom": 0.33, "mean_states_per_eV_per_atom_in_ranges_from_the_fermi_level": {"−1.5 to 0 eV": 0.5, "−0.3 to 0 eV": 0.36, "0 to 0.3 eV": 0.42, "0 to 1.5 eV": 0.68}, "shares_at_the_fermi_level_percent": {"Fe 3d": 62, "B 2p": 16, "Gd 5d": 14, "Gd 4f": 2, "the rest": 6}, "states_at_the_fermi_level_per_eV_per_atom_of_its_element": {"Gd 5d": 0.23, "Gd 4f": 0.027, "Fe 3d": 0.51, "B 2p": 0.13}}, "ground_state": {"method": "r²SCAN", "program": "our DFT code", "energy_above_hull_meV_per_atom": 48, "magnetic_order": "ferrimagnetic"}, "notes_on_the_results": {"notes": ["Within 1.5 eV of the Fermi level the density of states, per eV and atom and averaged over about 0.1 eV, is highest (0.94) at +0.75 eV. Within 1.5 eV of the Fermi level it is lowest (0.32) at −0.05 eV.", "The remaining notes are on the crystal's structure and ground state.", "One compound that might be among its lowest competing phases, Gd₂Fe₇B₇ (from the Materials Project, space group Pccn, with 128 atoms in its primitive cell), went uncalculated, so the energy above the hull may be too low.", "Learned potentials relaxed some other structures of this formula and put them higher, and DFT didn't calculate them, so one may still be lower."]}, "run_times": {"this_property": ["Our DFT code, r²SCAN single point with density of states (5 atoms, 11×11×11 k-mesh, 20×20×20 k-mesh for the density of states, spin-polarised): 22 s on 16 vCPUs (AMD EPYC)."]}}